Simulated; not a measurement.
{"material": "amorphous SiO₂/largely crystalline HfO₂ with an oxide layer of 50% Ce and 50% Li", "family": "dipole layers between amorphous silica and largely crystalline hafnia", "design": {"dopant": "Li", "codopant": "Ce", "share": 50}, "added_cations_1e14_per_cm2": {"Ce": 3.63, "Li": 3.63}, "method": "Learned potentials made this structure. NEP89 quenched the two films, and PET-MAD relaxed them, and then, with every mass set to 25 u, melted the middle of the stack at 5000 K, held it at 3200 K for 4.5 ps, cooled it to 1400 K in 9 ps and then to 100 K, and relaxed it. r²SCAN at 500 eV (PAW, Γ point, dipole correction) then relaxed it for up to 12 steps, towards 0.12 eV/Å. Atoms tagged 0 stayed where the potentials put them, and those tagged 2 moved as one body. The undoped stacks' and crystalline oxides' values were calculated beforehand in the DFT code, with the same PAW files. A threshold shift is the vacuum step of a blank, which is the same stack with a layer of HfO₂, less this stack's.", "check_against_measurements": "This method missed its check: for six elements, differences between mean shifts were 0.32 V off, where 0.25 was allowed and predicting no change gives 0.44. That supports a large change's direction, and not its size. The other quantities are unchecked. No measured shift was compared for Ce. No measured shift was compared for Li.", "limits": "There is no silicon channel, gate metal or fixed charge, and the layer was put at the interface by hand. The potentials have no explicit long-range electrostatics. PET-MAD's energies favour large dipoles more than r²SCAN's do, so it probably exaggerates differences between layers. The slab's free faces can set its gap. The melt's height is fixed by an assumed volume for each oxide, which the added thickness mostly repeats.", "note": "This is one small glass. Its step scatters from glass to glass by 0.6 to 1.2 V, depending on the layer, so only the mean of many is a prediction. A state's shares are as the DFT code divides it among the atoms, and another division would give other shares.", "zero_of_the_shifts": "The blank only adds HfO₂ to HfO₂, which should shift nothing, yet its vacuum step lies 0.26 ± 0.05 V from that of the stack with no layer, for an unknown cause. So the zero of these shifts is unsure by about that much, and those from the blank were mostly more negative than the measured ones.", "threshold_shift_of_all_cells_V": {"mean": -0.729, "standard_error": 0.064, "cells": 121, "mean_from_the_stack_with_no_layer": -0.467}, "r2SCAN": {"vacuum_step_hafnia_less_silica_eV": -0.966, "slab_gap_eV": 0.43, "highest_filled_state_shares": {"O": 0.95, "Si": 0.0, "Hf": 0.05, "Li": 0.0, "Ce": 0.0}, "lowest_empty_state_shares": {"O": 0.03, "Si": 0.0, "Hf": 0.0, "Li": 0.0, "Ce": 0.97}, "threshold_shift_V": -0.125, "largest_force_left_eV_per_angstrom": 0.072, "dopants": {"Ce": {"effective_coordination_number": 4.57, "oxygen_bond_angstrom": 2.216, "share_of_its_oxygens_on_Si": 0.68, "share_of_its_oxygens_on_Hf": 0.42}, "Li": {"effective_coordination_number": 3.19, "oxygen_bond_angstrom": 1.929, "share_of_its_oxygens_on_Si": 1.0, "share_of_its_oxygens_on_Hf": 0.33}}, "Si_O_Si_bridges": 38, "oxygens_on_one_Si": 20, "O_O_bonds": 0}, "structure_from_the_learned_potentials": {"cell_angstrom": [10.5, 10.5, 29.0], "elements": "O O O Si O O Si Si O O O O O O Si O O Si Si O O O Si O O Si Si Si Si O O O Si Si O O O O O O O O O Si O Si O O O O O O Si Si Si O Si O Si O Si O O Si O Si Si O O O O O O O Hf Hf O O O Hf O O O Hf O Hf Hf O O O O Hf O Hf O O Hf O Hf O Hf O O Hf O Hf O O O O O O Hf O O O O Hf Hf Hf O O O O O Hf O Hf O O O Hf Hf Hf O O Hf O Hf O O O O O O O O O O Li Ce Li Li Ce O Li O O Ce Ce O O", "tags": "010101000100110001111001111100000010100001110011001100111000000011110011212111122111122221111111211112222122122221112211222111121211211221221121111111111111111111", "positions_angstrom": [[1.491, 1.993, 9.047], [2.295, 3.97, 10.7], [9.067, 2.102, 5.541], [3.155, 0.37, 14.838], [9.126, 8.83, 7.699], [6.2, 7.807, 14.683], [10.117, 4.784, 8.423], [3.852, 3.66, 6.71], [1.049, 8.034, 7.765], [7.196, 8.795, 12.228], [8.272, 7.332, 5.698], [5.706, 0.946, 8.268], [6.982, 2.105, 10.067], [0.287, 10.236, 8.895], [5.2, 6.271, 7.325], [8.322, 10.027, 5.503], [3.523, 3.583, 8.27], [0.541, 0.945, 9.885], [0.886, 5.426, 14.372], [1.693, 4.246, 15.185], [5.164, 8.707, 10.266], [2.605, 4.09, 5.798], [10.39, 8.672, 8.701], [1.341, 0.346, 11.152], [5.847, 4.381, 10.533], [1.248, 10.304, 12.676], [6.726, 8.641, 10.654], [2.07, 4.019, 12.316], [1.323, 4.971, 6.172], [8.034, 4.657, 5.895], [4.728, 7.453, 6.319], [4.507, 6.543, 8.772], [7.152, 0.854, 9.019], [3.943, 8.838, 6.615], [2.897, 7.609, 10.614], [4.949, 4.838, 6.62], [9.86, 4.749, 10.01], [9.481, 3.463, 7.719], [6.614, 1.457, 5.822], [8.233, 0.871, 7.8], [0.058, 4.29, 5.433], [7.363, 9.928, 9.848], [8.324, 2.598, 13.66], [3.962, 7.931, 9.464], [1.112, 4.947, 7.8], [1.286, 8.006, 6.153], [0.744, 3.112, 12.648], [4.142, 2.252, 10.337], [4.82, 10.1, 6.188], [6.773, 6.34, 7.586], [5.512, 6.698, 18.018], [10.118, 7.904, 10.048], [9.26, 3.594, 6.102], [5.319, 1.043, 6.678], [2.812, 2.914, 9.557], [4.814, 9.271, 12.994], [5.642, 2.772, 10.813], [9.29, 6.03, 7.783], [9.034, 8.709, 6.074], [0.013, 8.662, 5.425], [8.076, 6.075, 6.702], [2.578, 8.879, 5.764], [1.52, 6.485, 5.675], [8.101, 0.973, 6.177], [2.092, 1.146, 15.779], [6.292, 9.065, 13.635], [6.385, 5.752, 11.267], [7.708, 5.226, 12.106], [3.565, 8.89, 8.194], [4.25, 2.17, 6.282], [5.78, 2.271, 12.337], [7.08, 7.015, 10.368], [6.915, 5.5, 22.869], [5.955, 4.196, 19.384], [4.203, 5.737, 22.969], [7.043, 0.595, 17.863], [3.172, 9.252, 15.073], [8.514, 7.325, 15.309], [5.245, 6.362, 12.216], [4.32, 1.834, 23.008], [8.227, 0.385, 23.011], [4.497, 4.163, 17.106], [6.226, 0.435, 19.545], [9.597, 8.94, 19.392], [9.832, 4.996, 14.195], [6.984, 7.427, 22.182], [1.421, 3.693, 21.4], [5.281, 7.45, 23.402], [0.001, 3.617, 22.988], [8.916, 0.009, 18.321], [4.507, 1.252, 14.683], [2.775, 7.684, 16.33], [8.611, 7.855, 17.953], [2.331, 8.691, 19.182], [8.488, 1.446, 20.647], [1.524, 8.707, 12.686], [9.577, 9.207, 22.804], [3.614, 8.728, 17.765], [0.989, 5.408, 18.854], [7.918, 2.621, 18.372], [9.702, 1.944, 18.94], [8.043, 8.185, 23.575], [8.33, 6.31, 21.038], [9.193, 5.237, 22.562], [5.71, 2.084, 21.575], [4.192, 5.531, 19.054], [2.734, 2.244, 21.927], [4.913, 5.524, 21.154], [6.999, 10.45, 14.127], [2.349, 5.15, 22.406], [2.998, 0.126, 23.168], [8.502, 9.141, 21.094], [6.405, 4.005, 21.42], [0.5, 7.435, 19.58], [3.234, 9.681, 20.742], [2.898, 6.965, 20.099], [10.276, 6.897, 23.048], [4.192, 9.064, 22.638], [6.827, 7.599, 16.824], [3.856, 4.371, 15.176], [4.65, 3.784, 23.483], [5.511, 0.145, 23.128], [8.038, 3.424, 22.467], [7.347, 5.333, 16.512], [2.581, 4.323, 19.739], [10.057, 7.265, 16.54], [2.603, 6.061, 17.676], [9.404, 1.929, 22.345], [10.319, 5.546, 17.264], [0.225, 0.479, 22.956], [3.717, 6.316, 14.968], [6.499, 3.804, 17.456], [6.847, 0.244, 21.503], [6.408, 1.943, 14.309], [0.16, 3.625, 19.052], [2.896, 7.477, 22.864], [1.706, 0.348, 21.435], [5.822, 3.99, 14.641], [1.313, 6.954, 21.657], [5.818, 8.898, 21.235], [0.428, 1.908, 20.85], [0.214, 5.312, 20.96], [0.855, 8.923, 21.771], [6.522, 2.018, 16.39], [9.713, 1.682, 10.458], [1.048, 6.887, 15.079], [6.475, 9.472, 16.939], [10.439, 0.284, 13.503], [1.645, 5.553, 12.861], [3.914, 1.805, 12.723], [3.512, 7.637, 12.872], [1.088, 7.77, 11.072], [8.676, 10.284, 13.164], [7.625, 5.516, 14.373], [3.362, 3.612, 13.19], [8.975, 6.516, 10.15], [10.061, 1.95, 16.807], [1.056, 8.432, 17.238], [0.313, 2.137, 15.037], [9.193, 3.304, 11.741], [2.536, 0.588, 13.312], [0.815, 10.174, 19.515]]}, "structure_after_r2SCAN": {"cell_angstrom": [10.5, 10.5, 29.0], "elements": "O O O Si O O Si Si O O O O O O Si O O Si Si O O O Si O O Si Si Si Si O O O Si Si O O O O O O O O O Si O Si O O O O O O Si Si Si O Si O Si O Si O O Si O Si Si O O O O O O O Hf Hf O O O Hf O O O Hf O Hf Hf O O O O Hf O Hf O O Hf O Hf O Hf O O Hf O Hf O O O O O O Hf O O O O Hf Hf Hf O O O O O Hf O Hf O O O Hf Hf Hf O O Hf O Hf O O O O O O O O O O Li Ce Li Li Ce O Li O O Ce Ce O O", "tags": "010101000100110001111001111100000010100001110011001100111000000011110011212111122111122221111111211112222122122221112211222111121211211221221121111111111111111111", "positions_angstrom": [[1.491, 1.993, 9.047], [2.26, 4.058, 10.595], [9.067, 2.102, 5.541], [3.263, 0.604, 14.688], [9.126, 8.83, 7.699], [6.034, 8.148, 14.522], [10.117, 4.784, 8.423], [3.852, 3.66, 6.71], [1.049, 8.034, 7.765], [7.228, 8.821, 12.182], [8.272, 7.332, 5.698], [5.706, 0.946, 8.268], [6.973, 2.167, 9.996], [0.282, 10.241, 8.866], [5.2, 6.271, 7.325], [8.322, 10.027, 5.503], [3.523, 3.583, 8.27], [0.499, 0.967, 9.841], [0.782, 5.704, 14.16], [1.626, 4.547, 14.978], [5.149, 8.684, 10.282], [2.605, 4.09, 5.798], [10.39, 8.672, 8.701], [1.323, 0.43, 11.107], [5.816, 4.495, 10.312], [1.288, 10.427, 12.628], [6.731, 8.663, 10.615], [2.006, 4.192, 12.194], [1.323, 4.971, 6.172], [8.034, 4.657, 5.895], [4.728, 7.453, 6.319], [4.507, 6.543, 8.772], [7.152, 0.854, 9.019], [3.943, 8.838, 6.615], [2.894, 7.598, 10.586], [4.949, 4.838, 6.62], [9.887, 4.772, 10.01], [9.481, 3.463, 7.719], [6.614, 1.457, 5.822], [8.233, 0.871, 7.8], [0.058, 4.29, 5.433], [7.354, 9.953, 9.839], [8.425, 2.709, 13.558], [3.955, 7.927, 9.44], [1.112, 4.947, 7.8], [1.286, 8.006, 6.153], [0.705, 3.258, 12.558], [4.128, 2.311, 10.343], [4.82, 10.1, 6.188], [6.773, 6.34, 7.586], [5.376, 7.137, 17.724], [10.148, 7.918, 10.066], [9.26, 3.594, 6.102], [5.319, 1.043, 6.678], [2.784, 2.934, 9.535], [4.882, 9.662, 12.735], [5.642, 2.9, 10.678], [9.29, 6.03, 7.783], [9.034, 8.709, 6.074], [0.013, 8.662, 5.425], [8.076, 6.075, 6.702], [2.578, 8.879, 5.764], [1.52, 6.485, 5.675], [8.101, 0.973, 6.177], [2.296, 1.382, 15.725], [6.295, 9.388, 13.475], [6.412, 5.801, 11.103], [7.742, 5.244, 11.889], [3.565, 8.89, 8.194], [4.25, 2.17, 6.282], [5.848, 2.575, 12.228], [7.112, 7.08, 10.246], [6.823, 5.993, 22.565], [5.924, 4.673, 19.089], [4.111, 6.23, 22.665], [6.931, 1.057, 17.622], [3.294, 9.483, 14.796], [8.468, 7.851, 14.856], [5.426, 6.445, 12.193], [4.228, 2.328, 22.704], [8.135, 0.879, 22.707], [4.451, 4.544, 16.866], [6.072, 0.953, 19.27], [9.485, 9.391, 19.097], [9.71, 5.363, 13.95], [6.892, 7.921, 21.878], [1.329, 4.186, 21.096], [5.189, 7.943, 23.098], [-0.091, 4.111, 22.684], [8.781, 0.445, 18.053], [4.605, 1.448, 14.424], [2.683, 8.001, 16.079], [8.532, 8.32, 17.612], [2.224, 9.183, 18.878], [8.397, 1.937, 20.339], [1.665, 8.856, 12.613], [9.485, 9.701, 22.5], [3.501, 9.118, 17.466], [0.863, 5.856, 18.538], [7.911, 3.077, 18.013], [9.669, 2.345, 18.666], [7.952, 8.679, 23.271], [8.238, 6.803, 20.734], [9.101, 5.73, 22.258], [5.618, 2.577, 21.271], [4.086, 5.946, 18.79], [2.642, 2.737, 21.622], [4.821, 6.017, 20.85], [7.081, 10.721, 13.936], [2.257, 5.643, 22.102], [2.906, 0.62, 22.864], [8.41, 9.634, 20.789], [6.313, 4.499, 21.116], [0.406, 7.924, 19.258], [3.125, 10.163, 20.427], [2.775, 7.429, 19.766], [10.184, 7.39, 22.744], [4.1, 9.557, 22.334], [6.703, 8.058, 16.618], [3.837, 4.691, 14.954], [4.558, 4.278, 23.179], [5.419, 0.638, 22.824], [7.946, 3.917, 22.163], [7.271, 5.866, 16.219], [2.485, 4.781, 19.444], [9.96, 7.759, 16.18], [2.522, 6.417, 17.366], [9.312, 2.422, 22.041], [10.186, 6.071, 16.969], [0.133, 0.973, 22.652], [3.672, 6.612, 14.684], [6.48, 4.279, 17.183], [6.755, 0.737, 21.198], [6.457, 2.239, 14.151], [0.074, 4.069, 18.671], [2.804, 7.971, 22.56], [1.614, 0.841, 21.131], [5.84, 4.346, 14.433], [1.221, 7.448, 21.353], [5.726, 9.392, 20.931], [0.339, 2.409, 20.544], [0.118, 5.792, 20.628], [0.763, 9.417, 21.467], [6.398, 2.455, 16.169], [9.661, 1.695, 10.39], [0.99, 7.182, 14.815], [6.344, 9.933, 16.695], [10.488, 0.329, 13.5], [1.538, 5.74, 12.632], [3.953, 2.001, 12.552], [3.673, 7.922, 12.722], [1.089, 7.6, 11.163], [8.788, 10.206, 13.235], [7.504, 6.034, 14.084], [3.317, 3.81, 13.056], [9.002, 6.528, 10.158], [10.138, 2.194, 16.58], [0.981, 8.873, 16.866], [0.514, 2.28, 14.871], [9.139, 3.347, 11.663], [2.486, 0.873, 13.24], [0.676, 10.676, 19.197]]}, "run_times": ["melt and quench of 2 cells with the learned potential PET-MAD, 64 runs (162 atoms): 2,129 to 5,358 s each on 4 vCPUs (AMD EPYC, Intel Xeon).", "r²SCAN relaxation, 128 runs (162 atoms): 332 to 5,263 s each on 16 vCPUs (AMD EPYC, Intel Xeon).", "HSE06 single point, 4 runs (162 atoms): 456 to 1,578 s each on 16 vCPUs (AMD EPYC, Intel Xeon)."]}